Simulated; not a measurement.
{"step": "SiH2F* → SiH2* + F*", "face": "Ru(0001)", "about": "Part of a network of reactions for the thermal atomic layer deposition of Ru on itself. The slab was cut from the crystal at rev-vdW-DF2's lattice (a = 2.711, c = 4.276 Å), and is 6.4 Å thick, with its lowest 50% of atoms held. In rev-vdW-DF2's tests of this slab with Cl, CO and an adatom, a finer k-mesh than the energies' moved an energy of adsorption by up to 0.01 eV (0.5%), a wider cell (where the site was the same) by 0.01 eV (0.6%), and more held layers by 0.07 eV (3.3%), where the percentages are of those energies' mean size.", "method": "Plane-wave PAW DFT in our DFT code. rev-vdW-DF2 made the structures and vibrations, from starts that learned potentials proposed, and r²SCAN+rVV10, optB88-vdW and RPBE are single points on those structures. optB88-vdW is close kin to rev-vdW-DF2, so their agreement shows little, and RPBE has no dispersion, so it binds large fragments too weakly. A star marks what is adsorbed. Each fragment is alone in its cell on a clean face, where a film that grows is crowded and rough. Energies are electronic, with no zero-point energy unless they say so. The slab is Ru64, with its lowest 32 atoms held, in a cell of 1.02 nm² by 22.5 Å, with a dipole correction. Its k-mesh is 2×2 shifted for structures and 3×3 shifted for energies, which are extrapolated from a Gaussian smearing of 0.2 eV. Each energy had a search for lower electronic states. rev-vdW-DF2's also tested for a magnet, and the other methods have spin only where it found one. Wavenumbers are with the slab held still, so by the reduced mass the stretch of a bond to one of its atoms is too low, by up to about half where that atom is much the lighter. Reactants and products are each at their lowest found, and apart, from runs that aren't among those timed here. Atoms count as bonded within 1.22 times the sum of their covalent radii plus 0.1 Å, and hollows of different stacking aren't told apart.", "search": "The learned potential PET-MAD began 18 scans and 40 guesses with the bonds half made, and refined the lowest, which it also tried at 24 other places. Another learned potential climbed from 32 copies of the lowest tops. DFT tried 4 of the lowest paths, and a lower one may exist. Moves between sites and conformers are taken to be faster than the step. One calculator jumped between all these structures, which is the likely cause of any warning on its trajectory's energy.", "known_errors": ["Against 15 barriers of small molecules on Ru, Rh, Ir and NiAl, derived from measurements (three are those of functionals that match molecular beams, one of them RPBE), the mean absolute error was 0.41 eV (46% of the mean size) in rev-vdW-DF2, 0.50 (55%) in r²SCAN+rVV10, 0.35 (39%) in optB88-vdW and 0.16 (18%) in RPBE. On average rev-vdW-DF2 put the 7 from the gas 0.56 eV (77%) too low, the 5 splittings on the surface 0.29 eV (31%) too low and the 3 recombinations 0.28 eV (22%) too high. In rev-vdW-DF2, 29 differences between them of over 0.2 eV (0.87 on average) were 58% off, and 86% had the right sign. So rev-vdW-DF2 missed our pass mark (0.2 eV and 25%, with differences under 50% off and 85% right in sign). RPBE met it. Trends between faces are barely tested. No measured case had a halogen, a precursor or a large ligand, or was on Mo or a silicide.", "A random 162 steps were searched again on PET-MAD alone, about three times as hard and from another seed. In rev-vdW-DF2 its top was over 0.1 eV lower (about 14% of a typical barrier) in 24, and that much higher in 11. Only 10 of the lower ones were converged saddles that lead to the products, and those were at most 0.5 eV lower.", "As a test of the program alone, VASP made r²SCAN+rVV10 single points on the same structures for 1099 steps of smaller fragments without spin. Its barriers differed from our DFT code's by a mean 0.004 eV (0.6% of their mean size), and by at most 0.03."], "outcome": "The top is a saddle that was converged on DFT's forces, with a negative curvature along its mode. DFT relaxations from its two sides gave the structures before and after it. Those could stop at 0.05 eV/Å, so either may be a shelf and no true minimum.", "top_above_the_reactants_eV": {"rev-vdW-DF2": 1.44, "r²SCAN+rVV10": 1.59, "optB88-vdW": 1.36, "RPBE": 1.51, "range": "0.23 eV, 16% of their mean size (0.23 eV without RPBE)"}, "reaction_energy_eV": {"rev-vdW-DF2": 1.09, "r²SCAN+rVV10": 1.11, "optB88-vdW": 1.03, "RPBE": 1.19, "range": "0.16 eV, 14% of their mean size (0.08 eV without RPBE)", "signs": "agree"}, "rates": {"about": "By transition-state theory, at kT/h over the highest in free energy of the top and the two sides, with no tunnelling, diffusion or count of equivalent paths. Where two fragments meet, a constant is per site, and is to be multiplied by both coverages. The adsorbate's atoms vibrate harmonically on a rigid slab, with imaginary modes and those under 50 cm⁻¹ raised to that, which understates the entropy of what is loosely bound.", "°C": [200, 300, 400], "forward": {"rev-vdW-DF2_zero_point_change_to_the_top_eV": 0.0, "rev-vdW-DF2_prefactor_over_the_top_at_300_°C_per_s": "4.6e+12", "log10_rate_constant_per_s": {"rev-vdW-DF2": [-2.7, 0.0, 1.9], "r²SCAN+rVV10": [-4.3, -1.3, 0.8], "optB88-vdW": [-1.9, 0.7, 2.5], "RPBE": [-3.4, -0.6, 1.4], "range": [2.4, 2.0, 1.7], "range_without_RPBE": [2.4, 2.0, 1.7]}}, "backward": {"rev-vdW-DF2_zero_point_change_to_the_top_eV": 0.0, "rev-vdW-DF2_prefactor_over_the_top_at_300_°C_per_s": "4.2e+12", "log10_rate_constant_per_s": {"rev-vdW-DF2": [8.9, 9.5, 10.0], "r²SCAN+rVV10": [7.5, 8.4, 9.0], "optB88-vdW": [9.0, 9.7, 10.1], "RPBE": [9.2, 9.8, 10.2], "range": [1.7, 1.4, 1.2], "range_without_RPBE": [1.5, 1.3, 1.1]}}}, "in_rev-vdW-DF2": {"apart": {"SiH2F*": "Si to 3 Ru; H to 1 Ru (×2)", "F*": "F to 3 Ru", "SiH2*": "Si to 3 Ru; H to 1 Ru"}, "along_the_path": {"before": {"eV_against_the_top_on_the_structures_mesh": -0.9, "parting_F1–Si2_Å": 1.64, "bonded": "Si to 2 Ru; H to 1 Ru"}, "top": {"eV_against_the_top_on_the_structures_mesh": 0.0, "parting_F1–Si2_Å": 2.46, "bonded": "F to 1 Ru; Si to 3 Ru; H to 1 Ru"}, "after": {"eV_against_the_top_on_the_structures_mesh": -0.36, "parting_F1–Si2_Å": 4.18, "bonded": "F to 3 Ru; Si to 3 Ru; H to 1 Ru"}}, "at_the_top": {"bonds_to_the_slab_Å": {"F1–Ru(s)": [2.03], "Si2–Ru(s)": [2.32, 2.34, 2.62], "H4–Ru(s)": [1.69]}, "own_bonds_Å": {"Si2–H3": 1.49, "Si2–H4": 1.85}, "bader_charge_e": -0.15, "bader_charges_e": {"F1": -0.67, "Si2": 1.39, "H3": -0.6, "H4": -0.27}, "work_function_eV": {"clean": 5.3, "with_it": 5.35}, "d_band_centre_of_the_bonded_atoms_when_clean_eV": -1.46, "largest_move_of_a_slab_atom_Å": 0.1, "wavenumbers_cm-1": "198i 94 125 229 355 390 447 508 519 693 1746 2145", "structure_Å": "F1 0.00 0.00 2.07; Si2 -0.04 2.45 1.81; H3 -0.09 2.58 3.29; H4 -1.79 1.87 1.69; Ru(s) -0.06 -0.30 0.06; Ru(s) -1.51 2.02 0.04; Ru(s) 1.36 2.03 0.00; Ru(s) -0.07 4.42 0.07"}}, "run_times": ["a search for a fragment's poses with the learned potential PET-MAD (68 atoms): 159 s on 16 vCPUs (AMD EPYC).", "a search for a step's saddles with the learned potential PET-MAD (68 atoms): 1,552 s on 16 vCPUs (Intel Xeon).", "rev-vdW-DF2 search for a saddle and its ends in our DFT code, with the learned potential PET-MAD choosing the steps, 2 runs (68 atoms): 383 to 648 s each on 16 vCPUs (AMD EPYC).", "rev-vdW-DF2 relaxation of a slab in our DFT code (64 atoms): 29 s on 16 vCPUs (AMD EPYC).", "rev-vdW-DF2 single point on a slab in our DFT code, with a search for lower electronic states, 3 runs (64 to 68 atoms): 16 to 325 s each on 16 vCPUs (AMD EPYC, Intel Xeon).", "r²SCAN+rVV10 single point on a slab in our DFT code, with a search for lower electronic states, 2 runs (64 to 68 atoms): 121 to 130 s each on 16 vCPUs (AMD EPYC).", "optB88-vdW single point on a slab in our DFT code, with a search for lower electronic states, 2 runs (64 to 68 atoms): 32 to 48 s each on 16 vCPUs (AMD EPYC).", "RPBE single point on a slab in our DFT code, with a search for lower electronic states, 2 runs (64 to 68 atoms): 24 to 37 s each on 16 vCPUs (AMD EPYC).", "searches for saddles and their ends with a learned potential, and not DFT (68 atoms): 7 s on one shared H100.", "rev-vdW-DF2 force constants of an adsorbate by finite differences in our DFT code (68 atoms): 333 s on 16 vCPUs (AMD EPYC)."]}